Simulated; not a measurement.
{"formula": "Ca8GaGe2", "space_group": "C2/m", "property": "relaxed structure and formation energy", "method": {"name": "r²SCAN", "program": "dft", "known_error": "On alloys and other crystals with few anions or none in our tests, it missed measured formation enthalpies by 0.05 eV per atom and volumes by 1.5% on average. Its competing phases and elements may have used any of our builds. Put on one zero, their energies agreed within 0.13 meV per atom in nine of ten, but about one magnetic run in fifty ended in another state."}, "notes": ["A learned potential took the relaxation's first steps, and DFT finished it. No distortion of lower symmetry was looked for, except any that an order of spins or orbitals brings, so the crystal may be unstable against one.", "The hull is built from a list of measured and predicted phases of these elements, in the same method. Most of those were relaxed by a learned potential and then loosely by DFT, which in a few left the potential's cell as it was.", "The states at the Fermi level are averaged over about 0.1 eV.", "A label such as Ca1 counts that element's sites, in the structure's order.", "The formation energy is relative to fcc Ca, α-Ga and diamond Ge.", "Our list of phases has no other structure of this formula, so none was compared."], "caution": "Some of these results are doubtful; see the notes after them.", "structure": {"cell": {"a": 19.139, "b": 5.076, "c": 7.127, "beta": 103.67}, "sites": [["Ca", "4i", 0.0916, 0, 0.4426], ["Ca", "4i", 0.1637, 0, 0.9634], ["Ca", "4i", 0.2887, 0, 0.6819], ["Ca", "4i", 0.4628, 0, 0.2045], ["Ga", "2a", 0, 0, 0], ["Ge", "4i", 0.307, 0, 0.2753]], "relaxed_in": "r²SCAN", "before_relaxation": {"source": "a calculated one from the Alexandria database", "space_group": "C2/m", "cell": {"a": 18.738, "b": 5.135, "c": 7.27, "beta": 105.49}, "sites": [["Ca", "4i", 0.0943, 0, 0.444], ["Ca", "4i", 0.1643, 0, 0.9583], ["Ca", "4i", 0.2938, 0, 0.6885], ["Ca", "4i", 0.466, 0, 0.2103], ["Ga", "2a", 0, 0, 0], ["Ge", "4i", 0.3077, 0, 0.2866]]}}, "values": {"formation_energy_eV_per_atom": -0.435, "energy_above_hull_meV_per_atom": 76, "cohesive_energy_eV_per_atom": 2.91, "band_gap_eV": 0.0, "states_at_fermi_level_per_eV_per_atom": 0.35, "unenhanced_sommerfeld_coefficient_mJ_per_K2_per_mol_of_atoms": 0.82, "density_g_per_cm3": 2.64, "volume_Å3_per_atom": 30.58, "magnetic_order": "ferromagnetic", "kind_of_order_is_decided_in_this_method": true, "net_moment_μB_per_formula_unit": 0.66, "dimensions_of_bonding": 3, "is_polar": false, "nearest_neighbours_Å": {"Ca–Ge": 3.0, "Ca–Ga": 3.09}, "neighbours": {"Ca1": "1 Ga at 3.23 Å, 2 Ge at 3.52 Å and 10 Ca at 3.64 to 3.97 Å", "Ca2": "3 Ge (1 at 3.10 and 2 at 3.18 Å), 1 Ga at 3.21 Å and 7 Ca at 3.47 to 3.97 Å", "Ca3": "3 Ge (1 at 3.00 and 2 at 3.19 Å) and 8 Ca at 3.47 to 3.76 Å", "Ca4": "2 Ga at 3.09 Å, 1 Ge at 3.14 Å and 7 Ca at 3.52 to 3.88 Å", "Ga": "8 Ca (4 at 3.09, 2 at 3.21 and 2 at 3.23 Å) [cube]", "Ge": "9 Ca at 3.00 to 3.52 Å [1 more Ca at 4.16 Å]"}, "lowest_mixture_of_other_formulas": [{"formula": "Ca2Ge", "space_group": "Pnma", "share_of_atoms": 0.545, "formation_energy_eV_per_atom": -0.723, "structure_is_from": "the Materials Project"}, {"formula": "Ca28Ga11", "space_group": "Imm2", "share_of_atoms": 0.322, "formation_energy_eV_per_atom": -0.362, "structure_is_from": "the Materials Project"}, {"formula": "Ca", "share_of_atoms": 0.132}], "energy_above_that_mixture_meV_per_atom": 76}, "notes_on_the_results": {"notes": ["DFT often gives a metal weak moments that the real one lacks, so this one's may not be real."]}, "run_times": {"relaxation_and_ground_state": ["The learned potential PET-MAD, first guess at the structure, which DFT may not use (11 atoms): 12 s on 4 vCPUs (AMD EPYC).", "r²SCAN single point, 2 runs (11 atoms): 15 s (36 k-points, spin-polarised) and 22 s (135 k-points, light settings) on 4 vCPUs.", "r²SCAN single point, 12 runs (11 atoms): from 8 s (280 k-points) to 46 s (135 k-points, spin-polarised, light settings) on 16 vCPUs, summing to 3.8 min.", "r²SCAN relaxation, 4 runs (11 atoms): from 11 s (120 k-points, 5 steps) to 41 s (280 k-points, spin-polarised, 5 steps) on 16 vCPUs (AMD EPYC), summing to 85 s.", "r²SCAN single point with band energies (11 atoms, 280 k-points, bands at 218 k-points, spin-polarised): 45 s on 16 vCPUs (AMD EPYC).", "Together these used 98 vCPU-minutes."]}}